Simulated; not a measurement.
{"formula": "CrMn2Zn", "space_group": "Fm-3m", "property": "plasma frequency and Fermi velocity", "method": {"name": "r²SCAN", "program": "The DFT code and BoltzTraP2 26.3.1", "known_error": "In our tests on 28 metals, its plasma frequencies missed the measured ones by 13% in the median and were mostly too high, most of all in the magnets Fe and FeSn, at 1.7 and 2.6 times the measured."}, "notes": ["BoltzTraP2 interpolated the bands from 120 irreducible k-points. The sums over the Fermi surface are at 300 K, without spin–orbit coupling. The plasma frequency is Drude's, unscreened. All electrons are taken to have one mean free path λ, which isn't calculated. Correlations that make electrons heavier are left out.", "These are the figures of the magnetic order that is given, and can change much with that order.", "The remaining notes are on the crystal's structure and ground state.", "r²SCAN can give a metal moments that are too large, or that the real one lacks, and can choose the wrong order.", "r²SCAN's large moments on Mn made several metals' volumes over 5% too large in our tests."], "caution": "The crystal's structure or ground state is in some doubt; see the notes after the results.", "structure": {"cell": {"a": 6.106}, "sites": [["Cr", "4a", 0, 0, 0], ["Mn", "8c", 0.25, 0.25, 0.25], ["Zn", "4b", 0.5, 0.5, 0.5]], "relaxed_in": "r²SCAN", "starting_structure": "a calculated one from the Alexandria database"}, "values": {"plasma_frequency_eV": 4.73, "rms_fermi_velocity_1e5_m_per_s": 5.15, "resistivity_times_mean_free_path_1e-16_ohm_m2": 13.3, "spin_polarisation_of_current_percent": 83}, "ground_state": {"method": "r²SCAN", "program": "dft", "energy_above_hull_meV_per_atom": 0, "magnetic_order": "ferrimagnetic"}, "notes_on_the_results": {"notes": ["The mean plasma frequency is 4.53 eV for the majority spin and 1.37 eV for the minority spin, which add in squares. In these sums the two spins have 0.22 and 0.23 states per eV and atom, with root-mean-square velocities of 7.06 and 2.09 × 10⁵ m/s. With one relaxation time, the current's spin polarisation is 83%, in favour of the majority spin.", "The remaining notes are on the crystal's structure and ground state.", "The crystal's relaxation moved far from the starting structure.", "The crystal's relaxation began in space group I4/mmm with 4 atoms in the primitive cell, and ended within 0.03 Å of the higher symmetry of space group Fm-3m."]}, "run_times": {"this_property": ["r²SCAN single point with band energies, 3 runs (4 atoms, 16×16×16 k-mesh, spin-polarised): from 30 s (bands at 56 k-points) to 34 s (bands at 120 k-points) on 4 vCPUs (Intel Xeon), summing to 95 s.", "BoltzTraP2, band interpolation and Boltzmann transport, 2 runs (4 atoms, 8 bands): 17 s (56 irreducible k-points) and 17 s (120 irreducible k-points) on 4 vCPUs (AMD EPYC).", "Together these used 8.6 vCPU-minutes."]}}